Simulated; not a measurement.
{"formula": "LaAu11Al", "space_group": "C2/m", "property": "Bader charges", "method": {"name": "r²SCAN, with Bader's analysis of the density", "program": "our DFT code", "known_error": "In our tests on over 100 crystals, our DFT code's and VASP's mean charges of an element differed by 0.01 e in the median, and by about 0.3 e at most, in perchlorates, where our DFT code's match a calculation with all the electrons."}, "notes": ["Sites are numbered by element in the order of the structure's list, and are given only where an element's atoms differ by 0.05 e or more.", "A Bader charge is not an oxidation state: in a salt it's usually smaller, and in an alloy it also counts how the atoms share the space.", "Our own script averages the atoms' charges, and gives any maximum of the density on a bond between two like atoms of a non-metal or metalloid to those atoms.", "Electrons between the atoms, as in an electride, count as an atom's unless the density has a maximum there.", "The values leave out spin–orbit coupling."], "structure": {"cell": {"a": 5.521, "b": 13.15, "c": 7.214, "beta": 109.44}, "sites": [["La", "2a", 0, 0, 0], ["Au", "2c", 0, 0, 0.5], ["Au", "4e", 0.25, 0.25, 0], ["Au", "8j", 0.0836, 0.3942, 0.2216], ["Au", "8j", 0.1664, 0.1717, 0.3495], ["Al", "2d", 0, 0.5, 0.5]], "relaxed_in": "r²SCAN", "starting_structure": "a calculated one from the Alexandria database"}, "values": {"mean_charges_e": {"La": 1.82, "Au": -0.35, "Al": 1.97}, "charges_of_unlike_sites_e": {"Au1": -0.46, "Au2": -0.16, "Au3": -0.47, "Au4": -0.28}, "mean_basin_volumes_Å3": {"La": 21.1, "Au": 19.9, "Al": 6.5}}, "ground_state": {"method": "r²SCAN", "program": "our DFT code", "energy_above_hull_meV_per_atom": 15, "magnetic_order": "none"}, "run_times": {"this_property": ["Our DFT code, r²SCAN single point with Bader charges (13 atoms, 420 k-points): 27 s on 16 vCPUs (AMD EPYC)."]}}